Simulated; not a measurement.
{"material": "amorphous SiO₂/largely crystalline HfO₂ with an oxide layer of 50% Eu and 50% Lu, at 10.9×10¹⁴ cations/cm²", "family": "thinner and thicker dipole layers between amorphous silica and largely crystalline hafnia", "design": {"dopant": "Eu", "codopant": "Lu", "share": 50, "cations": 12}, "added_cations_1e14_per_cm2": {"Eu": 5.44, "Lu": 5.44}, "method": "Learned potentials made this structure. NEP89 quenched the two films, and PET-MAD relaxed them, and then, with every mass set to 25 u, melted the middle of the stack at 5000 K, held it at 3200 K for 4.5 ps, cooled it to 1400 K in 9 ps and then to 100 K, and relaxed it. r²SCAN in VASP at 420 eV (PAW, Γ point, dipole correction) then relaxed it for up to 12 steps, towards 0.12 eV/Å. Atoms tagged 0 stayed where the potentials put them, and those tagged 2 moved as one body. A threshold shift is the vacuum step of a blank, which is the same stack with a layer of HfO₂, less this stack's. The learned potential is poor for open 4f shells, so it melted Y in place of Eu, and only the DFT relaxation tells the two apart. There Eu is trivalent, with its 4f electrons held in the core, so their levels are left out of the gap. Our DFT code has no PAW file of Eu, Gd or Yb with 4f in the core, so VASP calculated these cells. The undoped ones are our DFT code's. The blank's layer has as many cations as this one. What HSE06 adds to the blank is taken from a blank with eight. No cell was tested for whether bonds still join the silica to the hafnia.", "check_against_measurements": "At this dose the method failed its check. With La, Al and Y, mean shifts from the blank were 0.37 V off, where predicting no shift gives 0.29, though the three came out in the measured order. From the stack with no layer, which wasn't the check's zero, they were 0.20 V off. The measured values were interpolated or scaled from other doses, and the other elements and quantities are unchecked at this one. No measured shift was compared for Eu. No measured shift was compared for Lu.", "limits": "There is no silicon channel, gate metal or fixed charge, and the layer was put at the interface by hand. The potentials have no explicit long-range electrostatics. PET-MAD's energies favour large dipoles more than r²SCAN's do, so it probably exaggerates differences between layers. The slab's free faces can set its gap. The melt's height is fixed by an assumed volume for each oxide, which the added thickness mostly repeats.", "note": "This is one small glass. Its step scatters from glass to glass by 0.6 to 1.2 V, depending on the layer, so only the mean of many is a prediction. A state's shares are of its weight inside VASP's PAW spheres, and another division would give other shares.", "zero_of_the_shifts": "The blank only adds HfO₂ to HfO₂, which should shift nothing, yet its vacuum step lies 0.41 ± 0.05 V from that of the stack with no layer, for an unknown cause. So the zero of these shifts is unsure by about that much, and those from the blank were mostly more negative than the measured ones.", "threshold_shift_of_all_cells_V": {"mean": -0.545, "standard_error": 0.083, "cells": 128, "mean_from_the_stack_with_no_layer": -0.135}, "r2SCAN": {"vacuum_step_hafnia_less_silica_eV": -0.199, "slab_gap_eV": 3.476, "highest_filled_state_shares": {"O": 0.92, "Si": 0.0, "Hf": 0.05, "Lu": 0.02, "Eu": 0.01}, "lowest_empty_state_shares": {"O": 0.48, "Si": 0.26, "Hf": 0.01, "Lu": 0.14, "Eu": 0.11}, "threshold_shift_V": -1.35, "largest_force_left_eV_per_angstrom": 0.236, "dopants": {"Eu": {"effective_coordination_number": 5.56, "oxygen_bond_angstrom": 2.319, "share_of_its_oxygens_on_Si": 0.4, "share_of_its_oxygens_on_Hf": 0.57}, "Lu": {"effective_coordination_number": 5.11, "oxygen_bond_angstrom": 2.179, "share_of_its_oxygens_on_Si": 0.6, "share_of_its_oxygens_on_Hf": 0.32}}, "Si_O_Si_bridges": 39, "oxygens_on_one_Si": 18, "O_O_bonds": 0}, "structure_from_the_learned_potentials": {"cell_angstrom": [10.5, 10.5, 31.0], "elements": "O Si O Si O O O Si O O Si Si O O Si Si O Si O Si O O O O O O Si O O Si Si O Si O O O O O O O O O Si O Si Si Si Si O O O O O O O O Si Si O O O O Si Si O O Si O O O O Si O O Hf O Hf O O O O O O O Hf Hf O Hf O O O O O O O O O O O Hf O Hf O O O Hf Hf O Hf O Hf O O O O Hf O O O O O Hf Hf Hf O Hf O Hf O O O O O Hf Hf O Hf Hf Hf O Hf O Hf O O O O O Lu O O O Lu Lu Eu O O O Eu Lu O O Eu O Eu Lu O O O Lu O Eu Eu O", "tags": "100110101110011100010110001110011100100000011001011110001000101100111110121121111111111222122111222222212111222122212121222111112221211222211122111111111111111111111111111111", "positions_angstrom": [[6.811, 8.888, 11.291], [8.084, 5.656, 6.819], [2.458, 1.23, 8.016], [0.852, 3.767, 13.632], [4.173, 6.577, 10.225], [4.621, 7.228, 5.724], [2.443, 2.995, 10.098], [8.967, 0.831, 7.404], [1.821, 10.202, 13.361], [6.17, 1.158, 12.158], [3.026, 2.626, 11.556], [7.81, 8.662, 7.021], [7.625, 8.585, 8.654], [8.327, 6.911, 10.628], [2.243, 10.277, 11.854], [7.939, 8.442, 10.252], [8.011, 5.58, 8.448], [2.859, 3.557, 5.986], [8.404, 7.239, 6.492], [7.589, 7.565, 14.77], [5.014, 1.647, 7.462], [7.304, 9.112, 14.391], [9.855, 4.175, 12.954], [6.356, 9.006, 6.389], [0.539, 3.223, 8.184], [4.599, 8.04, 8.188], [6.009, 2.618, 11.485], [9.189, 4.419, 10.489], [6.317, 6.746, 15.377], [5.016, 5.669, 6.138], [3.93, 6.607, 8.614], [8.979, 1.962, 11.798], [1.236, 7.365, 9.449], [4.513, 3.278, 11.825], [9.648, 1.973, 6.455], [4.716, 5.544, 7.716], [9.233, 9.386, 10.681], [10.43, 6.488, 9.172], [6.643, 5.344, 6.054], [5.637, 10.237, 8.978], [2.336, 6.854, 8.372], [2.965, 3.714, 7.598], [6.07, 1.26, 8.609], [1.671, 10.413, 15.984], [3.325, 7.228, 11.482], [10.417, 3.417, 6.665], [4.815, 8.59, 6.658], [0.95, 9.78, 14.692], [9.85, 0.458, 8.698], [0.967, 0.227, 10.967], [6.35, 0.088, 16.939], [1.898, 2.946, 12.645], [3.29, 8.992, 11.454], [3.967, 4.629, 5.392], [7.546, 1.38, 7.962], [0.984, 8.976, 9.263], [5.074, 9.583, 17.096], [3.644, 0.997, 6.873], [3.87, 9.921, 6.443], [9.304, 4.615, 6.434], [3.34, 0.986, 11.574], [1.226, 3.705, 5.683], [9.025, 5.806, 9.679], [8.832, 3.532, 11.812], [8.76, 9.914, 6.616], [3.258, 1.998, 5.627], [10.464, 10.066, 9.868], [5.488, 8.236, 17.946], [5.994, 2.313, 9.878], [8.088, 6.551, 13.586], [0.577, 2.947, 14.984], [2.073, 2.758, 8.55], [1.294, 0.245, 18.757], [3.167, 9.08, 23.787], [8.373, 4.136, 19.228], [8.504, 7.767, 21.992], [1.415, 7.966, 24.072], [10.321, 4.797, 18.584], [1.355, 7.687, 21.948], [7.854, 5.76, 18.121], [5.212, 0.254, 21.18], [10.245, 5.483, 16.057], [6.78, 2.811, 19.794], [5.919, 5.43, 20.052], [3.334, 1.206, 21.399], [2.921, 6.421, 21.402], [4.835, 7.399, 21.88], [10.166, 0.053, 25.175], [8.414, 4.151, 25.601], [4.913, 4.15, 25.608], [10.117, 7.535, 19.859], [8.417, 1.345, 25.55], [1.417, 9.405, 25.599], [2.957, 7.592, 19.821], [5.347, 3.98, 14.879], [5.158, 4.021, 17.75], [10.164, 9.081, 23.786], [8.414, 9.403, 25.601], [4.915, 6.594, 25.551], [3.166, 5.3, 25.177], [10.162, 1.304, 23.59], [3.167, 0.05, 25.178], [1.412, 6.595, 25.544], [9.876, 2.649, 19.889], [1.411, 1.346, 25.548], [9.978, 1.347, 21.369], [10.148, 6.405, 21.527], [8.467, 3.101, 17.332], [6.665, 0.051, 25.177], [3.168, 3.831, 23.786], [8.413, 2.715, 24.075], [8.423, 2.513, 22.074], [6.661, 3.832, 23.788], [3.167, 1.304, 23.595], [4.916, 9.402, 25.604], [10.312, 3.66, 16.791], [6.66, 6.554, 23.595], [8.81, 9.115, 18.153], [6.663, 9.082, 23.785], [1.425, 2.162, 21.75], [10.165, 6.553, 23.591], [8.414, 7.966, 24.075], [6.664, 5.3, 25.179], [1.34, 8.98, 19.677], [8.486, 5.313, 20.991], [8.618, 9.045, 20.114], [4.226, 9.15, 15.82], [2.547, 1.016, 17.451], [1.418, 4.153, 25.601], [3.166, 6.554, 23.594], [4.918, 1.345, 25.553], [8.068, 0.344, 20.774], [8.416, 6.592, 25.545], [4.882, 3.719, 19.707], [6.766, 6.595, 21.41], [10.166, 3.829, 23.786], [4.915, 7.964, 24.076], [1.417, 2.715, 24.074], [10.166, 5.301, 25.174], [1.159, 5.155, 21.396], [6.678, 1.61, 21.446], [6.802, 8.156, 20.208], [4.914, 2.714, 24.078], [6.664, 1.306, 23.593], [1.499, 5.196, 13.95], [3.314, 4.842, 20.195], [4.0, 10.233, 18.196], [10.38, 9.933, 20.852], [10.272, 6.48, 14.263], [3.691, 6.07, 16.594], [8.862, 7.741, 15.794], [1.119, 8.129, 14.727], [2.649, 7.854, 16.303], [9.735, 6.953, 17.72], [4.706, 8.94, 20.041], [4.904, 2.738, 21.862], [2.767, 9.95, 20.858], [7.107, 3.765, 12.022], [5.827, 5.518, 13.559], [5.791, 6.191, 17.46], [1.755, 7.048, 10.996], [9.907, 10.189, 14.524], [3.444, 4.014, 16.076], [4.064, 1.941, 16.41], [1.426, 3.594, 19.82], [8.326, 9.998, 16.213], [1.188, 8.016, 17.812], [7.753, 1.337, 15.005], [1.657, 2.996, 17.501], [5.212, 10.086, 10.972], [3.357, 2.214, 19.618], [8.169, 0.396, 13.182], [6.295, 2.328, 16.294], [4.046, 6.701, 12.78]]}, "structure_after_r2SCAN": {"cell_angstrom": [10.5, 10.5, 31.0], "elements": "O Si O Si O O O Si O O Si Si O O Si Si O Si O Si O O O O O O Si O O Si Si O Si O O O O O O O O O Si O Si Si Si Si O O O O O O O O Si Si O O O O Si Si O O Si O O O O Si O O Hf O Hf O O O O O O O Hf Hf O Hf O O O O O O O O O O O Hf O Hf O O O Hf Hf O Hf O Hf O O O O Hf O O O O O Hf Hf Hf O Hf O Hf O O O O O Hf Hf O Hf Hf Hf O Hf O Hf O O O O O Lu O O O Lu Lu Eu O O O Eu Lu O O Eu O Eu Lu O O O Lu O Eu Eu O", "tags": "100110101110011100010110001110011100100000011001011110001000101100111110121121111111111222122111222222212111222122212121222111112221211222211122111111111111111111111111111111", "positions_angstrom": [[6.829, 8.933, 11.283], [8.084, 5.656, 6.819], [2.458, 1.23, 8.016], [0.759, 3.762, 13.5], [4.165, 6.591, 10.225], [4.621, 7.228, 5.724], [2.442, 2.987, 10.084], [8.967, 0.831, 7.404], [1.742, 10.152, 13.323], [6.055, 1.102, 12.07], [3.01, 2.598, 11.542], [7.81, 8.662, 7.021], [7.625, 8.585, 8.654], [8.312, 6.898, 10.619], [2.218, 10.265, 11.843], [7.943, 8.433, 10.25], [8.011, 5.58, 8.448], [2.859, 3.557, 5.986], [8.404, 7.239, 6.492], [7.466, 7.444, 14.666], [5.014, 1.647, 7.462], [7.129, 8.979, 14.292], [9.724, 3.862, 12.884], [6.356, 9.006, 6.389], [0.539, 3.223, 8.184], [4.599, 8.04, 8.188], [5.954, 2.573, 11.428], [9.178, 4.391, 10.442], [6.236, 6.565, 15.273], [5.016, 5.669, 6.138], [3.93, 6.607, 8.614], [8.817, 1.811, 11.467], [1.229, 7.367, 9.438], [4.486, 3.275, 11.783], [9.648, 1.973, 6.455], [4.716, 5.544, 7.716], [9.254, 9.349, 10.676], [10.43, 6.488, 9.172], [6.643, 5.344, 6.054], [5.637, 10.237, 8.978], [2.336, 6.854, 8.372], [2.965, 3.714, 7.598], [6.07, 1.26, 8.609], [1.472, 10.423, 15.925], [3.268, 7.205, 11.478], [10.417, 3.417, 6.665], [4.815, 8.59, 6.658], [0.853, 9.713, 14.638], [9.85, 0.458, 8.698], [0.967, 0.26, 10.935], [6.146, -0.07, 16.734], [1.879, 2.92, 12.612], [3.239, 8.967, 11.424], [3.967, 4.629, 5.392], [7.546, 1.38, 7.962], [0.984, 8.976, 9.263], [4.854, 9.449, 16.816], [3.644, 0.997, 6.873], [3.87, 9.921, 6.443], [9.304, 4.615, 6.434], [3.326, 0.96, 11.562], [1.226, 3.705, 5.683], [9.028, 5.797, 9.679], [8.759, 3.379, 11.657], [8.76, 9.914, 6.616], [3.258, 1.998, 5.627], [10.464, 10.072, 9.867], [5.198, 8.07, 17.659], [5.955, 2.35, 9.819], [8.042, 6.481, 13.474], [0.688, 3.037, 14.934], [2.073, 2.758, 8.55], [1.064, 0.15, 18.663], [2.878, 8.937, 23.56], [8.127, 3.996, 19.044], [8.21, 7.635, 21.781], [1.126, 7.823, 23.845], [10.071, 4.711, 18.423], [1.061, 7.584, 21.728], [7.635, 5.629, 17.922], [4.93, 0.143, 21.002], [10.142, 5.429, 15.914], [6.517, 2.695, 19.586], [5.669, 5.309, 19.804], [3.07, 1.06, 21.203], [2.637, 6.308, 21.216], [4.568, 7.242, 21.662], [9.876, -0.09, 24.948], [8.125, 4.007, 25.374], [4.624, 4.007, 25.382], [9.824, 7.426, 19.671], [8.128, 1.202, 25.323], [1.128, 9.261, 25.372], [2.67, 7.447, 19.618], [5.171, 3.839, 14.71], [4.897, 3.91, 17.582], [9.875, 8.937, 23.559], [8.125, 9.259, 25.374], [4.625, 6.45, 25.324], [2.877, 5.157, 24.95], [9.873, 1.16, 23.363], [2.878, -0.094, 24.951], [1.123, 6.451, 25.317], [9.576, 2.51, 19.679], [1.122, 1.203, 25.32], [9.687, 1.214, 21.158], [9.861, 6.294, 21.329], [8.291, 3.021, 17.136], [6.376, -0.092, 24.95], [2.878, 3.687, 23.559], [8.124, 2.572, 23.848], [8.136, 2.376, 21.854], [6.372, 3.688, 23.561], [2.878, 1.16, 23.368], [4.626, 9.258, 25.377], [10.138, 3.618, 16.668], [6.37, 6.411, 23.368], [8.554, 9.022, 17.988], [6.373, 8.939, 23.558], [1.141, 2.013, 21.552], [9.876, 6.41, 23.364], [8.124, 7.823, 23.848], [6.374, 5.156, 24.952], [1.054, 8.861, 19.535], [8.22, 5.19, 20.78], [8.335, 8.927, 19.926], [4.032, 9.028, 15.522], [2.347, 0.969, 17.412], [1.129, 4.009, 25.374], [2.877, 6.41, 23.366], [4.629, 1.201, 25.326], [7.773, 0.226, 20.538], [8.127, 6.448, 25.318], [4.633, 3.595, 19.524], [6.498, 6.447, 21.193], [9.877, 3.685, 23.559], [4.626, 7.82, 23.849], [1.128, 2.572, 23.847], [9.877, 5.157, 24.947], [0.883, 5.072, 21.238], [6.406, 1.484, 21.234], [6.56, 7.956, 19.954], [4.625, 2.57, 23.851], [6.374, 1.162, 23.366], [1.28, 5.27, 13.628], [3.1, 4.697, 20.114], [3.745, 10.05, 17.921], [10.076, 9.801, 20.677], [10.176, 6.534, 14.188], [3.479, 5.954, 16.478], [8.737, 7.672, 15.677], [1.068, 8.075, 14.705], [2.524, 7.774, 16.334], [9.509, 6.839, 17.572], [4.465, 8.81, 19.803], [4.634, 2.609, 21.645], [2.506, 9.808, 20.691], [7.075, 3.684, 11.939], [5.749, 5.388, 13.389], [5.585, 6.023, 17.312], [1.717, 7.023, 10.975], [9.796, 10.035, 14.37], [3.151, 3.889, 15.831], [3.829, 1.824, 16.287], [1.171, 3.478, 19.681], [8.149, 9.895, 16.06], [0.903, 7.928, 17.673], [7.632, 1.194, 14.84], [1.427, 2.914, 17.401], [5.162, 10.021, 10.949], [3.131, 2.045, 19.396], [8.082, 0.213, 12.991], [6.1, 2.227, 16.138], [3.936, 6.646, 12.782]]}, "run_times": ["melt and quench of 2 cells with the learned potential PET-MAD, 64 runs (174 atoms): 2,977 to 5,186 s each on 4 vCPUs (AMD EPYC, Intel Xeon).", "r²SCAN relaxation in VASP, 128 runs (174 atoms): 2,202 to 7,858 s each on 16 vCPUs (AMD EPYC, Intel Xeon).", "HSE06 single point in VASP, 4 runs (174 atoms): 1,638 to 2,605 s each on 16 vCPUs (AMD EPYC, Intel Xeon)."]}